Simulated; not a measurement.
{"formula": "Y3VPt12", "space_group": "P4/mmm", "property": "electric field gradients and quadrupole couplings", "method": {"name": "r²SCAN", "program": "dft", "known_error": "These runs use the DFT code's usual PAW data, as the ground state did."}, "notes": ["The gradients are for atoms at rest. Vzz is the tensor's principal value of largest size. A coupling is the size of eQVzz/h, for the isotope's tabulated quadrupole moment Q (Stone, IAEA, INDC(NDS)-0833, 2021). A site's number counts its element's sites in the structure's order.", "Spin–orbit coupling is left out, which can move the gradients at and beside Pt. In our tests it moved some heavy elements' by next to nothing, and Bi's in Bi₂Se₃ by over half.", "The gradients are those of the magnetic state, whose order, uneven filling of the orbitals or slight distortion can give a site a gradient or an asymmetry that the structure's symmetry forbids. Where it makes a site's atoms differ, the largest is given. An NQR line leaves out the hyperfine field of that order, which would split it.", "The remaining notes are on the crystal's structure and ground state.", "r²SCAN can give a metal moments that are too large, or that the real one lacks, and can choose the wrong order."], "caution": "Some of these results are doubtful; see the notes after them.", "values": {"sites": {"Y1": {"Vzz_1e21_V_per_m2": 0.01}, "Y2": {"Vzz_1e21_V_per_m2": 0.46, "asymmetry": 0.0}, "V": {"Vzz_1e21_V_per_m2": -3.37, "asymmetry": 0.0, "isotope": "51V", "quadrupole_coupling_size_MHz": 4.24, "highest_NQR_line_MHz": 0.909}, "Pt1": {"Vzz_1e21_V_per_m2": -11.8, "asymmetry": 0.0, "Vzz_axis": "along c"}, "Pt2": {"Vzz_1e21_V_per_m2": -5.5, "asymmetry": 0.0, "Vzz_axis": "along c"}, "Pt3": {"Vzz_1e21_V_per_m2": -11.8, "asymmetry": 0.0, "Vzz_axis": "along c"}, "Pt4": {"Vzz_1e21_V_per_m2": -9.92, "asymmetry": 0.19, "Vzz_axis": "at right angles to c"}, "Pt5": {"Vzz_1e21_V_per_m2": -7.3, "asymmetry": 0.01, "Vzz_axis": "at right angles to c"}}}, "structure": {"cell": {"a": 4.043, "c": 16.22}, "sites": [["Y", "1a", 0, 0, 0], ["Y", "2g", 0, 0, 0.2546], ["V", "1b", 0, 0, 0.5], ["Pt", "1c", 0.5, 0.5, 0], ["Pt", "1d", 0.5, 0.5, 0.5], ["Pt", "2h", 0.5, 0.5, 0.2578], ["Pt", "4i", 0, 0.5, 0.1284], ["Pt", "4i", 0, 0.5, 0.3871]], "relaxed_in": "r²SCAN", "starting_structure": "a calculated one from the Alexandria database"}, "ground_state": {"method": "r²SCAN", "program": "dft", "energy_above_hull_meV_per_atom": 11, "magnetic_order": "ferromagnetic", "kind_of_order_is_decided_in_this_method": false}, "notes_on_the_results": {"notes": ["By Löwdin's projections in the DFT code, Pt1's d orbitals hold 9.02 electrons, and dxy + dx²−y² − (dxz + dyz)/2 − dz² is +0.06, with z along the axis of Vzz; Pt3's d orbitals hold 9.02 electrons, and dxy + dx²−y² − (dxz + dyz)/2 − dz² is +0.06, with z along the axis of Vzz; Pt4's d orbitals hold 9.01 electrons, and dxy + dx²−y² − (dxz + dyz)/2 − dz² is +0.06, with z along the axis of Vzz. These counts move charge from anions to cations, so they compare only between sites with like neighbours, and to about 0.03 electron. A positive imbalance makes Vzz more positive, but uneven p orbitals, which aren't counted, often outweigh it.", "The gradient at Pt1, Pt2, Pt3, Pt4 and Pt5 is what is left of large parts that cancel.", "At Y1, Y2 and V, a coarser mesh of k-points may change the gradient by up to a quarter, or by 0.04 × 10²¹ V/m² where it is small.", "We haven't compared a gradient at Pt1, Pt2, Pt3, Pt4 and Pt5 with measurement, so the known error doesn't cover it.", "At Y1 the asymmetry comes out as 0.00. Only Vzz is given as a value, and it shows only that the gradient is near zero, since in a metal so small a one may be mostly the k-mesh's noise.", "The remaining notes are on the crystal's structure and ground state.", "The magnetic order is undecided, since the lowest states are too close to rank with confidence."]}, "run_times": {"this_property": ["r²SCAN single point with electric field gradients (16 atoms, 726 k-points, spin-polarised): 46 s on 16 vCPUs (AMD EPYC).", "r²SCAN single point with electric field gradients on a coarser k-mesh as a check (16 atoms, 324 k-points, spin-polarised): 6.3 min on 4 vCPUs (Intel Xeon).", "r²SCAN single point (16 atoms, 784 k-points, spin-polarised): 1.7 min on 16 vCPUs (AMD EPYC).", "Together these used 65 vCPU-minutes."]}}